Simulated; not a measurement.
{"formula": "RhGa2", "space_group": "Pnma", "property": "optical response and colour of a metal", "method": {"name": "r²SCAN", "program": "dft", "known_error": "In our tests on 21 metals, its reflectance near 633 nm missed the measured one by 4 percentage points in the median, but by 19 to 28 in copper, TiN and AuAl₂, and in an earlier test by 38 in VN."}, "notes": ["The spectrum is that of independent particles, without local fields or spin–orbit coupling. The free electrons' damping isn't calculated, but taken as 0.1 eV. The transitions between bands are smeared by 0.1 eV, and their lifetimes, which would smooth peaks and dips, are left out.", "A reflectance is a flat surface's at normal incidence, and the colour is that of its mirror reflection in daylight. They and ε are means over polarisations. The film is free-standing and has that mean ε, and the sunlight is AM1.5G. The sphere is far smaller than the wavelength, and a value for a range is a mean over photon energy.", "The lowest plasmon is taken as the first energy at which ε₁ rises through zero with an ε₂ under 2, or under 5 if that zero is sharp. The strongest peak of energy loss can lie far higher. Over 8 eV ε₁ often grazes zero, so the plasmon can be many eV wide, and another zero could have counted. Its energy hasn't been tested against measurement."], "values": {"unscreened_plasma_energy_of_free_electrons_eV": 4.64, "least_unscreened_plasma_energy_over_polarisations_eV": 3.06, "polarisation_of_plasmon_and_onset": "along b", "lowest_plasmon_eV": 16.62, "interband_onset_eV": null, "reflectance_percent": {"450 nm": 50, "550 nm": 47, "633 nm": 48, "650 nm": 48}, "permittivity_at_633_nm": {"ε1": 10, "ε2": 19}, "interband_ε2": {"0.5 eV": 9.2, "0.75 eV": 13, "1 eV": 10, "1.25 eV": 14, "1.5 eV": 17, "2 eV": 19, "3 eV": 18, "5 eV": 13}, "colour_CIELAB": {"L*": 75, "a*": 1, "b*": -2, "C*": 2}, "sunlight_absorbed_by_an_opaque_piece_percent": 49, "daylight_through_a_10_nm_film_percent": 23, "width_of_hyperbolic_range_eV": 0.31, "absorption_of_a_small_sphere_in_water_um2_per_um3": {"400 to 700 nm": 11, "700 to 1350 nm": 4.6}, "mean_interband_ε2_from_800_to_2500_nm": 13}, "structure": {"cell": {"a": 5.661, "b": 3.739, "c": 8.453}, "sites": [["Rh", "4c", 0.2377, 0.25, 0.1729], ["Ga", "4c", 0.341, 0.25, 0.4658], ["Ga", "4c", 0.4495, 0.25, 0.844]], "relaxed_in": "r²SCAN", "starting_structure": "a calculated one from the Open Quantum Materials Database"}, "ground_state": {"method": "r²SCAN", "program": "dft", "energy_above_hull_meV_per_atom": 0, "magnetic_order": "none"}, "notes_on_the_results": {"notes": ["The free electrons' plasma energy is 4.64 eV (3.1 along a, 6.6 along b and 3.5 along c). The plasmon is given for light polarised along b, where the crystal conducts best. That polarisation's ε₁ first rises through zero at 1.83 eV, but with an ε₂ of 14 that is too damped to count as a plasmon. The lowest zero that is sharp, or has little loss, is the plasmon at 16.62 eV.", "Up to 8 eV, the mean ε₂ of the transitions between bands has local peaks of 20 at 2.7 eV and 15 at 4.5 eV. For light polarised along b, the ε₂ of the transitions between bands is already over 1 at 0.3 eV, the lowest energy that is looked at, so no onset is given. A clear window, in which it stays under 1 just above the plasmon, is looked for only where the plasmon lies under 5 eV.", "At 633 nm, depending on the polarisation, it reflects 48% along a, 44% along b and 52% along c, a contrast of 7 points by the unrounded values.", "The absorption of a small sphere of it in water has no strong, clear peak between 0.5 and 5 eV, but rises to 41 μm² per μm³ by 5 eV. The sphere's plasmon needs ε₁ near −3.5 and a small ε₂.", "From 0.82 eV to 1.13 eV the crystal is hyperbolic: ε₁ is negative for one polarisation and positive for another, and in both larger in size than ε₂. The loss matters least at 0.91 eV, where ε is 15 + 10i along a, −34 + 23i along b and 7.0 + 7.9i along c. Its lower end is set by the positive ε₁, and just beyond it ε is 11 + 11i along a. Its upper end is set by the negative ε₁, and just beyond it ε is −15 + 16i along b."]}, "run_times": {"this_property": ["r²SCAN single point with independent-particle optics (12 atoms, 324 k-points, 162-point k-mesh for the optics, 163 bands, k·p interpolation between the k-points): 2.3 min on 4 vCPUs (AMD EPYC)."]}}